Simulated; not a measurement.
{"formula": "KMnF4·H2O", "space_group": "C2/c", "property": "effective masses", "method": {"name": "r²SCAN+U without spin–orbit coupling or phonons, as the bare bands' conductivity masses, averaged over each edge's carriers at 300 K", "program": "The DFT code and BoltzTraP2 26.3.1"}, "notes": ["A carrier's mass is the harmonic mean over directions.", "The distance to the next band is the least at one k-point, among the states within 0.1 eV of the edge.", "A density-of-states mass is that of one band with both spins which would hold as many carriers.", "The moments are held in their order, which a real crystal may have lost at 300 K. Another order, even of nearly the same energy, can halve or double a heavy mass.", "Values are capped at 50 mₑ. A heavier mass is only rough, and the interpolation's noise can make it far too light.", "These masses can depend strongly on the U, and with the same U two codes differed by a quarter in one of our tests. Real carriers in such a crystal may hop as small polarons, which are left out.", "Coordinates of k are in the reciprocal axes of the conventional cell.", "The remaining notes are on the crystal's structure and ground state.", "In our tests on five chlorides and bromides, the gap in r²SCAN with a U was up to 1.5 eV too narrow. We have tested no fluoride, whose gap may be several eV too narrow.", "r²SCAN+U can choose the wrong magnetic order, or give one to a crystal that really has none."], "caution": "Some of these results are doubtful; see the notes after them.", "structure": {"cell": {"a": 13.706, "b": 6.181, "c": 10.332, "beta": 103.42}, "sites": [["K", "8f", 0.0784, 0.2392, 0.4432], ["Mn", "4c", 0.25, 0.25, 0], ["Mn", "4e", 0, 0.7468, 0.25], ["O", "8f", 0.2389, 0.3165, 0.1976], ["H", "8f", 0.1804, 0.4052, 0.2003], ["H", "8f", 0.2035, 0.1059, 0.7496], ["F", "8f", 0.069, 0.4689, 0.6826], ["F", "8f", 0.073, 0.0394, 0.6886], ["F", "8f", 0.1013, 0.2416, 0.9404], ["F", "8f", 0.2476, 0.4642, 0.4643]], "relaxed_in": "r²SCAN+U (U = 1.7 eV on Mn)", "starting_structure": "a measured one from the Crystallography Open Database"}, "values": {"electron_mass_mₑ": 23, "electron_masses_by_direction_mₑ": {"along b": 8.3, "at 8° from [10−1]": "over 50", "at 8° from [101]": "over 50"}, "electron_density_of_states_mass_mₑ": 15, "effective_density_of_conduction_states_at_300_K_per_cm3": 1.4e+21, "conduction_bottom_at": "zone-boundary point k = (0.5, 0.5, −0.5)", "distance_to_the_next_conduction_band_of_its_spin_eV": 0.0, "distance_to_the_conduction_bottom_of_the_other_spin_eV": 0.05, "hole_mass_mₑ": 24, "hole_masses_by_direction_mₑ": {"at 5° from [101]": 10, "at 21° from [10−1]": "over 50", "along b": "over 50"}, "hole_density_of_states_mass_mₑ": 14, "effective_density_of_valence_states_at_300_K_per_cm3": 1.3e+21, "valence_top_at": "zone-boundary point k = (0.5, 0.5, −0.5)", "distance_to_the_next_valence_band_of_its_spin_eV": 0.0, "distance_to_the_valence_top_of_the_other_spin_eV": 0.33}, "ground_state": {"method": "r²SCAN+U", "program": "dft", "energy_above_hull_meV_per_atom": 3, "magnetic_order": "ferrimagnetic"}, "notes_on_the_results": {"notes": ["Electrons, whose edge lies at the zone-boundary point k = (0.5, 0.5, −0.5): 8.29 mₑ along b, 190 at 8° from [10−1] and 450 at 8° from [101], with a harmonic mean of 23.4. Their density-of-states mass, that of one band with both spins which would hold as many carriers as all their valleys do, is 14.7 mₑ. At the edge's own wavevector, the next band of its spin lies 0.01 eV higher. Among the states within 0.1 eV of the edge, that vertical distance falls to zero. The other spin's edge lies about 0.05 eV higher.", "Holes, whose edge lies at the zone-boundary point k = (0.5, 0.5, −0.5): 10.1 mₑ at 5° from [101], 52 at 21° from [10−1] and 170 along b, with a harmonic mean of 24.1. Their density-of-states mass, that of one band with both spins which would hold as many carriers as all their valleys do, is 13.9 mₑ. At the edge's own wavevector, the next band of its spin lies 0.07 eV lower. Among the states within 0.1 eV of the edge, that vertical distance falls to zero. The other spin's edge lies about 0.33 eV lower.", "The gap of these bands, 2.00 eV, is well under HSE06's, 3.74, but HSE06 can overstate the gaps of such compounds, so either may be the nearer."], "on_the_method": {"known_error": "We have no test on magnets or on bands as narrow as its electrons' and holes', whose masses depend strongly on the functional and the U, and whose real carriers often hop as small polarons."}}, "run_times": {"this_property": ["r²SCAN+U single point with band energies, 6 runs (36 atoms, 108 k-points, spin-polarised): from 29 s (bands at 1 k-point) to 1.7 min (bands at 320 k-points) on 16 vCPUs (AMD EPYC), summing to 7.1 min.", "BoltzTraP2, band interpolation and Boltzmann transport (36 atoms, 8 bands, 336 irreducible k-points): 6 s on 4 vCPUs (AMD EPYC).", "Together these used 1.9 vCPU-hours."]}}